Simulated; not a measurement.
{"formula": "Cs2KNbBr6", "space_group": "C2/m", "property": "magnetic ground state among collinear orders", "method": {"name": "r²SCAN+rVV10", "program": "dft", "known_error": "On insulators without a U in our tests, it told rightly whether a magnet has a net moment or is an antiferromagnet in 124 of 135, missed measured ordered moments by 0.4 μB on average, and gave an order to 9 of 22 that really have none. Its competing phases and elements may have used any of our builds. Put on one zero, their energies agreed within 0.13 meV per atom in nine of ten, but about one magnetic run in fifty ended in another state."}, "notes": ["The moments are spins alone, and a site's is that within a sphere whose radius is about 0.4 of its atom's shortest bond. That holds only a third to three quarters of a 4d or 5d ion's spin.", "Without a U, the gap in r²SCAN+rVV10 of a compound with moments on an open d shell can be several times too narrow."], "caution": "Some of these results are doubtful; see the notes after them.", "values": {"magnetic_order": "ferromagnetic", "kind_of_order_is_decided_in_this_method": false, "net_moment_μB_per_formula_unit": 2.0, "magnetisation_T": 0.064, "site_moments_μB": {"Nb": 1.35}, "list_of_orders_from_another_structure_or_filling": [{"order": "spins opposed in 7/12 of the Nb–Nb pairs at 8.01 Å", "energy_meV_per_magnetic_atom": -134}, {"order": "spins opposed in half of the Nb–Nb pairs at 8.01 Å", "energy_meV_per_magnetic_atom": -133}, {"order": "spins opposed in 2/3 of the Nb–Nb pairs at 8.01 Å", "energy_meV_per_magnetic_atom": -114}, {"order": "parallel spins", "energy_meV_per_magnetic_atom": 0}]}, "structure": {"cell": {"a": 13.817, "b": 7.853, "c": 8.242, "beta": 125.31}, "sites": [["Cs", "4i", 0.2474, 0, 0.7487], ["K", "2a", 0, 0, 0], ["Nb", "2d", 0, 0.5, 0.5], ["Br", "4i", 0.2707, 0, 0.2142], ["Br", "8j", 0.0317, 0.2639, 0.3067]], "relaxed_in": "r²SCAN+rVV10", "starting_structure": "a calculated one from the Open Quantum Materials Database"}, "ground_state": {"method": "r²SCAN+rVV10", "program": "dft", "energy_above_hull_meV_per_atom": 46}, "notes_on_the_results": {"notes": ["Opposed spins lay about as low or lower in the rougher runs, and that order may not have been relaxed in the structure by which parallel spins then gained, so the kind of order isn't decided.", "By their coarse meshes of k-points, the list's energies can be several meV off.", "The crystal's relaxation began in space group Fm-3m with 10 atoms in the primitive cell, and didn't keep that symmetry.", "This is the lowest state found from nine collinear starts. The list's distances and energies, per Nb, are from rougher runs with fewer k-points, on the structure to which parallel spins first relaxed. With the two compared states relaxed and with the full k-points, the best other state lies 2.5 meV per Nb higher. The list leaves out the state without moments, which lies at +860. In the list, the state at 0 is a metal.", "Parallel spins gain 164 meV per Nb on leaving the crystal's symmetry, under which the electrons share a degenerate level's orbitals equally. That comes from filling some of those orbitals rather than others, together with the distortion, and mostly from the filling if the atoms hardly move.", "The list is from before parallel spins gained 164 meV per Nb, so its differences hold much of that gain, and aren't couplings of the spins."]}}